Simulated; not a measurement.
{"formula": "CaAg4Zn", "space_group": "Pmma", "property": "electric field gradients and quadrupole couplings", "method": {"name": "r²SCAN", "program": "dft", "known_error": "In our tests on 74 crystals, 83 quadrupole couplings of various elements lay typically 10% from the measured ones, and within 25% four times in five, though small ones can be far off."}, "notes": ["The gradients are for atoms at rest. Vzz is the tensor's principal value of largest size. A coupling is the size of eQVzz/h, for the isotope's tabulated quadrupole moment Q (Stone, IAEA, INDC(NDS)-0833, 2021). A site's number counts its element's sites in the structure's order."], "caution": "Some of these results are doubtful; see the notes after them.", "values": {"sites": {"Ca": {"Vzz_1e21_V_per_m2": 0.44, "asymmetry": 0.87, "isotope": "43Ca", "quadrupole_coupling_size_MHz": 0.437, "highest_NQR_line_MHz": 0.086}, "Ag1": {"Vzz_1e21_V_per_m2": 1.14, "asymmetry": 0.42}, "Ag2": {"Vzz_1e21_V_per_m2": -2.63, "asymmetry": 0.96}, "Ag3": {"Vzz_1e21_V_per_m2": -3.95, "asymmetry": 0.04}, "Zn": {"Vzz_1e21_V_per_m2": 3.17, "asymmetry": 0.74, "Vzz_axis": "along c", "isotope": "67Zn", "quadrupole_coupling_size_MHz": 9.35, "highest_NQR_line_MHz": 2.58}}}, "structure": {"cell": {"a": 7.994, "b": 4.051, "c": 7.276}, "sites": [["Ca", "2e", 0.25, 0, 0.3817], ["Ag", "2a", 0, 0, 0], ["Ag", "2f", 0.25, 0.5, 0.0495], ["Ag", "4j", 0.0521, 0.5, 0.6912], ["Zn", "2e", 0.25, 0, 0.7841]], "relaxed_in": "r²SCAN", "starting_structure": "a calculated one from the Alexandria database"}, "ground_state": {"method": "r²SCAN", "program": "dft", "energy_above_hull_meV_per_atom": 68, "magnetic_order": "none"}, "notes_on_the_results": {"notes": ["At Ca, Ag1, Ag2 and Ag3, a coarser mesh of k-points may change the gradient by up to a quarter, or by 0.04 × 10²¹ V/m² where it is small.", "Where the asymmetry is near 1, Vzz's sign and axis say little."]}, "run_times": {"this_property": ["r²SCAN single point with electric field gradients (12 atoms, 792 k-points): 31 s on 16 vCPUs (Intel Xeon).", "r²SCAN single point with electric field gradients (12 atoms, 360 k-points): 52 s on 4 vCPUs (Intel Xeon).", "Together these used 12 vCPU-minutes."]}}